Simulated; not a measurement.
{"formula": "SrAgGe2", "space_group": "P2_1/m", "property": "plasma frequency and Fermi velocity", "method": {"name": "r²SCAN", "program": "The DFT code and BoltzTraP2 26.3.1", "known_error": "In our tests on 28 metals, its plasma frequencies missed the measured ones by 13% in the median and were mostly too high, most of all in the magnets Fe and FeSn, at 1.7 and 2.6 times the measured."}, "notes": ["BoltzTraP2 interpolated the bands from 850 irreducible k-points. The sums over the Fermi surface are at 300 K, without spin–orbit coupling. The plasma frequency is Drude's, unscreened. All electrons are taken to have one mean free path λ, which isn't calculated. Correlations that make electrons heavier are left out."], "structure": {"cell": {"a": 4.704, "b": 4.078, "c": 9.768, "beta": 99.35}, "sites": [["Sr", "2e", 0.0692, 0.25, 0.1967], ["Ag", "2e", 0.4, 0.25, 0.6581], ["Ge", "2e", 0.4558, 0.25, 0.9268], ["Ge", "2e", 0.8386, 0.25, 0.518]], "relaxed_in": "r²SCAN", "starting_structure": "a calculated one from the Alexandria database"}, "values": {"plasma_frequency_eV": 3.33, "rms_fermi_velocity_1e5_m_per_s": 6.43, "resistivity_times_mean_free_path_1e-16_ohm_m2": 29.8, "lowest_plasma_frequency_eV": 2.0, "highest_plasma_frequency_eV": 4.58, "resistivity_times_mean_free_path_along_best_axis_1e-16_ohm_m2": 16.5, "resistivity_times_mean_free_path_along_worst_axis_1e-16_ohm_m2": 78.3}, "ground_state": {"method": "r²SCAN", "program": "dft", "energy_above_hull_meV_per_atom": 41, "magnetic_order": "none"}, "notes_on_the_results": {"notes": ["The plasma frequency is 4.58 eV along b, 2.88 at 27° from a and 2.00 at 9° from [101], with a root mean square of 3.33. On their own k-mesh, these sums have 0.24 states per eV and atom at the Fermi level.", "The resistivity times λ is 16.5 × 10⁻¹⁶ Ω m² along b, 36.5 at 27° from a and 78.3 at 10° from [101], with a harmonic mean of 29.8.", "The remaining notes are on the crystal's structure and ground state.", "Another structure of this formula, one from Alexandria in space group Pnma, lies 20 meV per atom below the crystal."]}, "run_times": {"this_property": ["r²SCAN single point with band energies, 5 runs (8 atoms, 252 k-points): from 8 s (bands at 127 k-points) to 20 s (bands at 324 k-points) on 16 vCPUs, summing to 65 s.", "BoltzTraP2, band interpolation and Boltzmann transport, 3 runs (8 atoms, 3 bands): from 4 s (127 irreducible k-points) to 5 s (850 irreducible k-points) on 4 vCPUs (AMD EPYC), summing to 13 s.", "Together these used 18 vCPU-minutes."]}}